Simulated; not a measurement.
{"formula": "ScMg5Pd4", "space_group": "P4/mmm", "property": "magnetic moments under pressure", "method": {"name": "r²SCAN, from cells of slightly less and more volume with the shape and atoms relaxed, at 0 K", "program": "dft", "known_error": "In our tests of r²SCAN on three strongly magnetic metals, the net moment's fall with pressure was within 12% of the measured one in two of them, but three times too small in YFe₂, and in 29 crystals whose d ln m/d ln V was 1 or more, another meta-GGA found no magnetic order in half, and typically differed by a factor of two in the rest."}, "caution": "The crystal's structure or ground state is in some doubt; see the notes after the results.", "structure": {"cell": {"a": 3.217, "c": 16.623}, "sites": [["Sc", "1a", 0, 0, 0], ["Mg", "1d", 0.5, 0.5, 0.5], ["Mg", "2h", 0.5, 0.5, 0.1341], ["Mg", "2h", 0.5, 0.5, 0.3161], ["Pd", "2g", 0, 0, 0.2236], ["Pd", "2g", 0, 0, 0.4081]], "relaxed_in": "r²SCAN", "starting_structure": "a calculated one from the Alexandria database"}, "values": {"log_moment_slope_with_log_volume": 0.54, "hydrostatic_bulk_modulus_GPa": 82.4}, "ground_state": {"method": "r²SCAN", "program": "dft", "energy_above_hull_meV_per_atom": 77, "magnetic_order": "antiferromagnetic", "kind_of_order_is_decided_in_this_method": false}, "notes_on_the_results": {"notes": ["With 2% less and more volume (steps of 0.02 in ln V), and the shape and atoms relaxed, in the same magnetic order, the pressure changes by +1.72 and −1.58 GPa, which is a bulk modulus of 82.4 GPa. Each 1% of volume changes a by 0.29% and c by 0.43%.", "The integral of the spin density's size, which is 0.06 μB per atom, changes by −0.79% when squeezed and by +1.37% when stretched, so d ln m/d ln V is 0.54.", "The remaining notes are on the crystal's structure and ground state.", "The magnetic order is undecided, since the lowest states are too close to rank with confidence. DFT often gives a metal weak moments that the real one lacks, so this one's may not be real."]}, "run_times": {"this_property": ["r²SCAN relaxation in a fixed cell, 7 runs (20 atoms, 242 k-points, spin-polarised): from 32 s (1 step) to 81 s (4 steps) on 16 vCPUs (Intel Xeon), summing to 6.6 min."]}}